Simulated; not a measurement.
{"formula": "Cu2SiSe3", "space_group": "Cc", "property": "point defect", "of": {"defect": "Cu on Si's site"}, "method": {"name": "DD-RSH-CAM supercell at one k-point, with the atoms held where r²SCAN left them after a search in PBEsol, and corrected for its size", "program": "VASP 6.6.1, with our DFT code for the band gap and the permittivities, and pydefect 0.10.1 for the correction", "known_error": "This sort of defect wasn't checked systematically, but donors' levels deeper than 0.1 eV were 0.4 eV from measured ones on average, and anion vacancies' 0.2 eV."}, "notes": ["Charges from +1 to −3 were calculated, in a supercell of 48 atoms whose images lie 10.2 Å apart. There, at one mean-value k-point, away from Γ, VASP relaxed 14 defect structures with PBEsol, and then, with r²SCAN, the best at each charge that the defect held. A relaxation stops, often at its first step in the second functional, once it is predicted to gain under 4 meV more in the first or 8 meV in the second, and that gain is counted. One that runs out of steps may have up to 50 meV left. The size correction (after Kumagai and Oba) uses a static permittivity of 11.2 to 13.8 by axis.", "Where Cu has a partly filled d or f shell, its levels are less sure, since its structures and spins are r²SCAN's, and a hybrid too can misplace such a shell.", "Each charge's spin was chosen in PBEsol, at a k-point that splits degenerate levels, so a higher one may be the true one. Only the nearest neighbours are listed, so longer bonds may be left out.", "The remaining notes are on the crystal's structure and ground state.", "r²SCAN puts Cu's and Ag's filled d levels too high, so such a compound's gap is typically 0.6 to 1.1 eV too narrow, and can close."], "caution": "Some of these results are doubtful; see the notes after them.", "values": {"host_band_gap_eV": 1.79, "stable_charges": [0, -1, -2], "further_charges_may_be_stable": true, "transition_levels": [{"charges": "0/-1", "above_valence_band_eV": null, "below_conduction_band_eV": null}, {"charges": "-1/-2", "above_valence_band_eV": 0.87, "below_conduction_band_eV": 0.92}]}, "structure": {"cell": {"a": 6.676, "b": 11.727, "c": 6.681, "beta": 108.48}, "sites": [["Cu", "4a", 0, 0.0867, 0], ["Cu", "4a", 0.0088, 0.2548, 0.5013], ["Si", "4a", 0.0262, 0.4151, 0.0227], ["Se", "4a", 0.3828, 0.4152, 0.1217], ["Se", "4a", 0.3876, 0.0786, 0.143], ["Se", "4a", 0.3875, 0.2418, 0.6251]], "relaxed_in": "r²SCAN", "starting_structure": "a calculated one from the Materials Project"}, "ground_state": {"method": "r²SCAN", "program": "our DFT code", "energy_above_hull_meV_per_atom": 19, "magnetic_order": "none"}, "notes_on_the_results": {"notes": ["VASP then ran DD-RSH-CAM on five of the defect's structures and on the perfect cell, with the atoms held. Those are the states that were stable in r²SCAN or might become so, and the hybrid hasn't tested any other charge. The valence-band top is the perfect cell's highest level, moved by r²SCAN's step from its k-point to the true top, and the gap of 1.8 eV is DD-RSH-CAM's by our DFT code. DD-RSH-CAM's share of exact exchange falls from 100% at short range to 10% at long range, which is the inverse of the crystal's electronic permittivity, and is half way between at 0.4 Å. In our tests DD-RSH-CAM gives Cu₂O its measured gap, but makes those of CuCl, CuBr and CuI 0.5 to 0.8 eV too wide.", "A carrier is widely spread in the hybrid. In so small a cell its exchange with itself and the size correction then make its level too deep, so that isn't settled. In our tests such acceptors came out 0.15 to 0.35 eV deeper than measured.", "As the Fermi level rises through the gap, the defect's charge goes from 0 to −1, then −2. (0/−1) isn't settled, and came out 0.35 eV above the valence-band top and 1.44 eV below the conduction-band bottom. (−1/−2) lies 0.87 eV above the valence-band top and 0.92 eV below the conduction-band bottom. No positive state was found to be stable in the gap.", "Counting from the valence-band top, the study from r²SCAN's energies, in HSE06's gap of 1.4 eV, has (0/−1) at 0.24 eV; (−1/−2) at 0.59 eV. That puts (0/−1) 1.16 eV and (−1/−2) 0.80 eV below HSE06's conduction-band bottom. Not all of that study's levels are settled.", "At a charge of −2, with one unpaired electron and 83% of the atoms' spin on one Cu, it has 4 Se at 2.33 to 2.43 Å, where Si had 4 Se at 2.26 to 2.41 Å. At a charge of −1, with two unpaired electrons and 42% of the atoms' spin on one Cu, it has 4 Se at 2.34 to 2.43 Å, where Si had 4 Se at 2.26 to 2.41 Å. At a charge of 0, with one unpaired electron and 43% of the atoms' spin on one Cu, it has 4 Se at 2.34 to 2.42 Å, where Si had 4 Se at 2.26 to 2.41 Å.", "In DD-RSH-CAM some of the charge is in a band at a charge of +1, so that state is left out.", "At a charge of 0, DD-RSH-CAM leaves a force of 0.9 eV/Å, net of any in the perfect cell, on an atom, so that state might gain up to some tenths of an eV by relaxing. At a charge of 0 and −1 a carrier has a wide orbital, which in so small a cell gains up to 0.18 eV too much by exchange with itself, so it may be bound that much less.", "These further numbers aren't settled. A state at a charge of +1 isn't counted, since some of the charge is in a band. If it is counted, then by DD-RSH-CAM's own states, at +1, 0, −1, −2 and −3, (+1/0) lies 0.04 eV above the valence-band top. The energy of so spread a hole depends on the cell. At its one k-point, the perfect crystal's highest filled level lies 0.08 eV below the valence-band top, and the hole gains up to 0.18 eV by exchange with itself.", "The closed shell at a charge of −3 didn't come out stable, but may be, since in r²SCAN the size correction and the valence-band top's move to HSE06's come to over two thirds of its level's height."]}, "run_times": {"this_property": ["Our DFT code, r²SCAN DFPT permittivity and Born charges with their ground state (12 atoms, 180 k-points, 180-point k-mesh for the density and further k-points of its own for the field's response): 4.4 min on 16 vCPUs (AMD EPYC).", "Our DFT code, RPA@r²SCAN dielectric matrix at one q-point with its ground state (12 atoms, 3 k-points, 1,035 empty bands, 150 eV screening cutoff): 32 s on 16 vCPUs (AMD EPYC).", "Our DFT code, DD-RSH-CAM single point (12 atoms, 4×4×4 k-mesh): 2.3 min on 16 vCPUs (AMD EPYC).", "Our DFT code, DD-RSH-CAM's screened stand-in single point with band energies (12 atoms, 4×4×4 k-mesh, bands at 1 k-point): 2.8 min on 16 vCPUs (AMD EPYC).", "Our DFT code, r²SCAN single point (12 atoms, 36 k-points): 16 s on 4 vCPUs (AMD EPYC).", "Our DFT code, HSE06 single point with band energies (12 atoms, 4×4×4 k-mesh, bands at 1 k-point): 2.0 min on 16 vCPUs (AMD EPYC).", "Our DFT code, r²SCAN single point with band energies (12 atoms, 80 k-points, bands at 4 k-points): 26 s on 4 vCPUs (AMD EPYC).", "Our DFT code, r²SCAN DFPT Γ-point phonons, permittivity and Born charges with their ground state (12 atoms, 180 k-points, 180-point k-mesh for the density and further k-points of its own for the field's response): 3.1 min on 16 vCPUs (AMD EPYC).", "pydefect, finite-size charge corrections, 19 runs: 2 to 3 s each on 4 vCPUs (AMD EPYC), summing to 47 s.", "Its runs, timed or not, include those on the perfect crystal, and the semilocal search for the defect's structures."]}}